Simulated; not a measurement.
{"property": "core-level binding energies and their shifts (XPS)", "surface": "GaAs(110), with one OH on each top Ga and one H on each top As", "species": "What this step leaves on the surface.", "step": "First ligand exchange, on GaAs(110), with one OH on each top Ga and one H on each top As: ZnEt₂ binds at O–H and loses Et as C₂H₆", "equation": "O–H* + ZnEt₂ → O–ZnEt* + C₂H₆", "notation": "A star marks what is bound to the surface. Et is ethyl.", "molecules": ["ZnEt₂, diethylzinc (DEZ)", "C₂H₆, ethane"], "structure_from": "r²SCAN+rVV10 in our DFT code relaxed it, after a search with a learned potential. In that functional the step's energy is -1.47 eV, where a negative one is downhill. That doesn't show that the step occurs, and the product may have lower forms.", "series": ["Core levels after a step on several surfaces: ZnEt₂ binds at X–H and loses Et as C₂H₆, changing the surface"], "slab": "The slab was cut from the bulk crystal, with 5 atomic layers and the same ending on its back. That and the lowest 2 atomic layers are held. The best arrangements from annealing with the learned potential PET-MAD-S were at most 0.01 eV lower in DFT. Here its cell has 30 Ga, 30 As, 12 O, 28 H, Zn and 2 C in all, on 1.35 nm², which makes 0.74 of the added species per nm². The clean face is metastable, as a rearranged form of a slab of 96 atoms lies about 0.8 eV lower in r²SCAN+rVV10.", "definition": "A binding energy is the energy that takes one electron out of that atom's core shell, with the other electrons relaxed and the nuclei held, as in the main line of an X-ray photoelectron spectrum (XPS). It counts from the clean face's vacuum level, with the substrate's own lines held where they are on the clean face, as spectra are aligned in practice. A measured spectrum counts from the sample's Fermi level, and so lies several eV lower, so it's the distances between the lines here, the substrate's included, that compare with one. A shift is this line less the other, so that a positive one is a higher binding energy. Its initial-state part is the change in the depth of the shell's Kohn–Sham level without a hole, and its final-state part is the rest, which is negative where the hole is better screened. Satellites, multiplets and vibrations are left out.", "method": "Plane-wave PAW DFT in VASP 6.6.1, in r²SCAN, HSE06 and PBEsol, all on that one structure, with a cutoff of 450 eV, real-space projectors, Gaussian smearing of 0.05 eV, a shifted 2×2 mesh, and the Coulomb kernel cut off across the vacuum. The PAW files are Ga_d, As_GW, O, H, Zn and C. Each energy is the difference of two self-consistent total energies, with and without the hole (ΔSCF). The hole is spherical and has no spin, and the rest of the core is frozen. The runs have no spin. The electron leaves the slab. Our own classical correction turns the thin slab, with a hole in every cell, into a thick solid with one hole. It treats the hole as a charge in a layered dielectric (after Komsa and Pasquarello, Phys. Rev. Lett. 110, 095505, 2013), whose permittivity is the slab's own answer to a field in r²SCAN. With a hole the bands' fillings are held, with few or no empty bands, so VASP's warnings of too few bands and of their order are expected. The energy is minimised until a step gains under 3 meV, or for at most 16 steps (twice, if those still gain over 30), in PBEsol from the ground state's orbitals, and then in each other functional from the last one's. That aims at the state which grows out of the ground state, though where the hole pulls an empty level down, electrons can drift into it. HSE06 took one point of that mesh, plus r²SCAN's change from there to the whole mesh. Charges are Bader's, from critic2, and count the hole's own. They're only a rough guide to a shift, since a hole makes its atom's basin swell, and the border between two atoms of one element moves easily. So a species' gain of Bader electrons overstates what the hole draws from the slab, most of all where its atom is bonded to the surface. A bond here is a distance within about 0.4 Å of the sum of two covalent radii.", "scale": "The calculation gives only differences, so each functional is made to match one measured line of each element, which no shift depends on: Zn 2p3/2 at 1021.8 eV from the Fermi level in zinc (as given by the X-Ray Data Booklet), with HSE06 made to match r²SCAN on ZnMe2 gas instead; C 1s at 290.84 eV in CH4 gas (as given by Wang and Chong, 2025); O 1s at 539.9 eV in H2O gas (as given by Ozaki et al., 2016); As 3d5/2 at 41.7 eV from the Fermi level in arsenic (as given by the X-Ray Data Booklet), with HSE06 made to match r²SCAN on AsH3 gas instead; Ga 2p3/2 at 1116.4 eV from the Fermi level in gallium (as given by the X-Ray Data Booklet), with HSE06 made to match r²SCAN on GaMe3 gas instead. ", "known_errors": "Our lab check was on bare and ended faces of Si, Ge, diamond and SiC, small organic molecules on Si and Ge, and bare III–V faces. r²SCAN missed 31 measured shifts between two lines of one element in one sample by 0.12 eV on average, or 25% of their mean size (HSE06 by 0.12 eV and PBEsol by 0.14 eV), and by 0.6 at most, and had the right sign in 24 of the 25 of 0.2 eV or more. It missed 6 distances between lines of unlike elements by 0.17 eV on average, or 0.06% (HSE06 by 0.16 eV and PBEsol by 0.24 eV), and by 0.3 at most. In a change of those from one species or surface to another it missed by 0.23 eV, or 25% of the changes' mean size. That met our own marks. It had no case like this one, with such a species on this sort of substrate, so these values' errors may be larger. The scale of Zn, As and Ga is set in a metallic crystal, and carries over to other materials less well. On such scales r²SCAN's binding energies of gases were off from measurements by -0.1 to +0.1 eV for Sn, -1.2 to -0.3 eV for Ti, -1.1 to -0.3 eV for Cr, +0.3 to +0.4 eV for Fe and +0.2 to +0.9 eV for Co (at most 0.3%), and no other element was tested. A distance between such a line and another element's has that error too, and shifts between like compounds should be surer. On the molecules by which we chose the PAW files, r²SCAN's shifts differed on average from those of all-electron PySCF, whose whole core relaxes, by 0.14 eV for Zn (6%; 3 molecules; 0.29 eV in the final-state part alone), 0.05 eV for C (1%; 10 molecules; 0.03 eV in the final-state part alone), 0.03 eV for O (2%; 8 molecules; 0.05 eV in the final-state part alone), 0.07 eV for As (3%; 3 molecules; 0.03 eV in the final-state part alone) and 0.04 eV for Ga (2%; 4 molecules; 0.29 eV in the final-state part alone). In tests on a few insulators and semiconductors, a line moved by 0.03 eV on average and 0.16 at most with the holes twice as far apart, at the same coverage (21 holes, in PBEsol); by 0.03 eV on average and 0.10 at most with a thicker slab (9 holes, in PBEsol); by 0.01 eV on average and 0.08 at most with a finer k-mesh (15 holes, in PBEsol); by 0.03 eV on average and 0.13 at most with a cutoff of 600 eV and exact projectors (9 holes, in r²SCAN). Between our thin slabs of one compound, the distance of the substrate's own lines from each other varies by up to about 0.4 eV (0.7 in SrTiO₃). No shift of a surface species from a free molecule was checked against measurements, and such a one also has the error of the face's vacuum level. The lines are for this coverage, and include the field of the species in the other cells. In three PBEsol tests outside metals, a quarter of the coverage moved a line by 0.14 to 0.37 eV, or 14 to 27% of the species' change to the vacuum level. A line also depends on its structure: bonds 0.02 Å shorter moved one molecule's Hf 4f by 0.22 eV.", "substrate": {"about": "Its own lines are of a hole on one atom near the clean slab's middle, which is only 5 Å under its outermost atoms, moved by their initial-state shifts to the mean of that element's atoms there.", "binding_energy_eV": {"Ga 2p3/2": {"r²SCAN": 1121.82, "HSE06": 1121.91, "PBEsol": 1121.65}, "As 3d5/2": {"r²SCAN": 45.8, "HSE06": 45.9, "PBEsol": 45.85}}, "electronic_permittivity_in_the_slab's_middle_in_r²SCAN": 10.3, "change_of_the_vacuum_level_from_the_clean_face's_in_r²SCAN_eV": 0.03}, "lines": [{"line": "Zn 2p3/2", "atom": "Zn1", "which_is": "Zn in C2H5Zn, bonded to C, and to 2 O of the surface", "atoms_like_it_with_itself": 1, "bond_lengths_ang": {"C": [1.94], "surface O": [1.81, 2.21]}, "height_over_the_clean_face's_outermost_heavy_atom_ang": 1.0, "binding_energy_eV": {"r²SCAN": 1026.14, "HSE06": 1026.17, "PBEsol": 1026.09}, "shifts": [{"from": "free ZnEt2's Zn bonded to 2 C", "eV": {"r²SCAN": -2.28, "HSE06": -2.24, "PBEsol": -2.27}, "initial-state_part_in_r²SCAN_eV": -0.76, "final-state_part_in_r²SCAN_eV": -1.52}], "in_r²SCAN": {"bader_charge_without_and_with_the_hole_e": [1.01, 1.57], "species'_gain_of_bader_electrons_with_the_hole": 0.26, "correction_for_the_hole's_images_already_included_eV": 2.62}}, {"line": "C 1s", "atom": "C2", "which_is": "C in C2H5Zn, bonded to 2 H, C and Zn", "atoms_like_it_with_itself": 1, "bond_lengths_ang": {"H": [1.09, 1.09], "C": [1.53], "Zn": [1.94]}, "height_over_the_clean_face's_outermost_heavy_atom_ang": 2.4, "binding_energy_eV": {"r²SCAN": 288.26, "HSE06": 288.25, "PBEsol": 288.42}, "shifts": [{"from": "free ZnEt2's C bonded to 2 H, C and Zn", "eV": {"r²SCAN": -1.2, "HSE06": -1.21, "PBEsol": -1.19}, "initial-state_part_in_r²SCAN_eV": 0.12, "final-state_part_in_r²SCAN_eV": -1.32}], "in_r²SCAN": {"bader_charge_without_and_with_the_hole_e": [-0.21, -1.11], "species'_gain_of_bader_electrons_with_the_hole": 0.2, "correction_for_the_hole's_images_already_included_eV": 2.91}}, {"line": "C 1s", "atom": "C3", "which_is": "C in C2H5Zn, bonded to 3 H and C", "atoms_like_it_with_itself": 1, "bond_lengths_ang": {"H": [1.09, 1.1, 1.1], "C": [1.53]}, "height_over_the_clean_face's_outermost_heavy_atom_ang": 2.2, "binding_energy_eV": {"r²SCAN": 289.24, "HSE06": 289.25, "PBEsol": 289.26}, "shifts": [{"from": "free ZnEt2's C bonded to 3 H and C", "eV": {"r²SCAN": -1.13, "HSE06": -1.12, "PBEsol": -1.15}, "initial-state_part_in_r²SCAN_eV": 0.23, "final-state_part_in_r²SCAN_eV": -1.36}], "in_r²SCAN": {"bader_charge_without_and_with_the_hole_e": [0.06, -1.05], "species'_gain_of_bader_electrons_with_the_hole": 0.13, "correction_for_the_hole's_images_already_included_eV": 2.89}}, {"line": "O 1s", "atom": "O4", "which_is": "surface O bonded to H and Ga, and to Zn of the species", "atoms_like_it_with_itself": 1, "bond_lengths_ang": {"H": [0.96], "Ga": [1.85], "species Zn": [2.21]}, "height_over_the_clean_face's_outermost_heavy_atom_ang": 0.0, "binding_energy_eV": {"r²SCAN": 536.29, "HSE06": 536.27, "PBEsol": 536.27}, "in_r²SCAN": {"bader_charge_without_and_with_the_hole_e": [-1.29, -0.81], "correction_for_the_hole's_images_already_included_eV": 2.46}}, {"line": "O 1s", "atom": "O5", "which_is": "surface O bonded to Ga, and to Zn of the species", "atoms_like_it_with_itself": 1, "bond_lengths_ang": {"Ga": [1.76], "species Zn": [1.81]}, "height_over_the_clean_face's_outermost_heavy_atom_ang": 0.1, "binding_energy_eV": {"r²SCAN": 533.79, "HSE06": 533.71, "PBEsol": 533.97}, "in_r²SCAN": {"bader_charge_without_and_with_the_hole_e": [-1.23, -0.75], "correction_for_the_hole's_images_already_included_eV": 2.43}}], "agreement_of_the_functionals": {"shifts_whose_sign_they_agree_on": 3, "shifts_whose_sign_they_disagree_on": 0, "their_mean_span": "0.03 eV, or 2% of the shifts' mean size"}, "clean_face's_top_atoms'_binding_energies_in_r²SCAN_eV": ["O bonded to H and Ga, 0.0 Å deep: 535.69"], "structure": {"about": "In Å, with z along the outward normal. The atoms with lines are numbered, and the rest of the species and the slab's nearest atoms follow.", "cell_ang": [[11.98, 0.0, 0.0], [0.0, 11.295, 0.0], [0.0, 0.0, 25.0]], "atoms": ["Zn1 0.00 0.00 0.00", "C2 0.76 -1.10 1.41", "C3 2.19 -1.59 1.18", "O4 1.83 0.75 -0.98", "O5 -1.45 0.64 -0.89", "H 2.52 -2.27 1.97", "H 2.29 -2.14 0.24", "H 2.91 -0.77 1.17", "H 0.70 -0.53 2.34", "H 0.09 -1.96 1.55", "H 2.58 0.30 -0.58", "Ga -1.61 1.67 -2.31", "Ga 2.24 1.77 -2.47", "H 0.31 -1.75 -1.31", "H 4.37 -1.66 -1.32", "H 3.02 -5.05 -0.43", "O 2.23 -5.09 -0.99", "H -3.63 -1.66 -1.32", "Ga 2.35 -3.98 -2.42", "As 0.29 3.19 -2.59", "As 0.33 -2.61 -2.56", "As 4.34 -2.57 -2.53", "As 2.31 0.32 -4.45", "As -1.67 0.36 -4.42"]}, "run_times": ["the ground state of a slab in VASP, in PBEsol and then r²SCAN, with its answer to a field (103 atoms): 1,343 s on 16 vCPUs (AMD EPYC).", "the ground state of a slab in VASP, in PBEsol and then r²SCAN and then HSE06 (103 atoms): 1,330 s on 16 vCPUs (Intel Xeon).", "a core hole of a slab in VASP, in PBEsol and then r²SCAN, 5 runs (103 atoms): 425 to 639 s each on 16 vCPUs (AMD EPYC, Intel Xeon).", "a core hole of a slab in VASP, in PBEsol and then r²SCAN and then HSE06, 5 runs (103 atoms): 1,081 to 1,608 s each on 16 vCPUs (AMD EPYC, Intel Xeon)."]}